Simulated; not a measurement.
{"formula": "CoGa2Se4", "space_group": "I-4", "property": "effective masses", "method": {"name": "r²SCAN without spin–orbit coupling or phonons, as the bare bands' conductivity masses, averaged over each edge's carriers at 300 K", "program": "The DFT code and BoltzTraP2 26.3.1", "known_error": "We have no test on magnets, whose masses depend strongly on the functional."}, "notes": ["A carrier's mass is the harmonic mean over directions.", "The distance to the next band is the least at one k-point, among the states within 0.1 eV of the edge.", "The masses are averaged over magnetic domains.", "The moments are held in their order, which a real crystal may have lost at 300 K. Another order, even of nearly the same energy, can halve or double a heavy mass.", "The remaining notes are on the crystal's structure and ground state.", "r²SCAN can choose the wrong magnetic order, or give one to a crystal that really has none."], "caution": "Some of these results are doubtful; see the notes after them.", "structure": {"cell": {"a": 5.534, "c": 10.927}, "sites": [["Co", "2a", 0, 0, 0], ["Ga", "2b", 0, 0, 0.5], ["Ga", "2c", 0, 0.5, 0.25], ["Se", "8g", 0.2387, 0.2596, 0.8698]], "relaxed_in": "r²SCAN", "starting_structure": "a calculated one from the Alexandria database"}, "values": {"electron_mass_mₑ": 3.0, "electron_masses_by_direction_mₑ": {"in the ab plane": 2.6, "along c": 4.5}, "electron_density_of_states_mass_mₑ": 4.4, "effective_density_of_conduction_states_at_300_K_per_cm3": 2.3e+20, "distance_to_the_next_conduction_band_of_its_spin_eV": 0.05, "hole_mass_mₑ": 1.4, "hole_masses_by_direction_mₑ": {"in the ab plane": 1.5, "along c": 1.2}, "hole_density_of_states_mass_mₑ": 1.8, "effective_density_of_valence_states_at_300_K_per_cm3": 6.3e+19, "distance_to_the_next_valence_band_of_its_spin_eV": 0.1}, "ground_state": {"method": "r²SCAN", "program": "dft", "energy_above_hull_meV_per_atom": 0, "magnetic_order": "antiferromagnetic"}, "notes_on_the_results": {"notes": ["The gap of these bands, 1.44 eV, is well under HSE06's, 2.67, but HSE06 can overstate the gaps of such compounds, so either may be the nearer.", "The magnetic cell is twice as large as the crystal's primitive cell. That folds the bands, so the next band can be the same one, brought from another wavevector.", "The remaining notes are on the crystal's structure and ground state.", "Without a U, the gap in r²SCAN of a compound with moments on an open d shell can be several times too narrow."]}, "run_times": {"this_property": ["r²SCAN single point with band energies, 5 runs (14 atoms, 128 k-points, spin-polarised): from 53 s (bands at 98 k-points) to 2.1 min (bands at 320 k-points) on 16 vCPUs (AMD EPYC), summing to 9.2 min.", "BoltzTraP2, band interpolation and Boltzmann transport (14 atoms, 14 bands, 630 irreducible k-points): 13 s on 4 vCPUs (AMD EPYC).", "Together these used 2.5 vCPU-hours."]}}